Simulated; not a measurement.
{"formula": "Cs2Pu2F7", "space_group": "Cmmm", "property": "electric field gradients and quadrupole couplings", "method": {"name": "r²SCAN+U (U = 1 eV on Pu)", "program": "dft", "known_error": "In our tests on 74 crystals, none a known magnet or with a U, 83 quadrupole couplings lay typically 10% from the measured ones, but small ones can be far off, and in four salts with nearly degenerate d orbitals Fe's Mössbauer splittings were mostly 1.6 to 3 times too large."}, "notes": ["The gradients are for atoms at rest. Vzz is the tensor's principal value of largest size. A coupling is the size of eQVzz/h, for the isotope's tabulated quadrupole moment Q (Stone, IAEA, INDC(NDS)-0833, 2021). A site's number counts its element's sites in the structure's order.", "Spin–orbit coupling is left out, which can move the gradients at and beside Pu. In our tests it moved some heavy elements' by next to nothing, and Bi's in Bi₂Se₃ by over half.", "The gradients are those of the magnetic state, whose order, uneven filling of the orbitals or slight distortion can give a site a gradient or an asymmetry that the structure's symmetry forbids. Where it makes a site's atoms differ, the largest is given. An NQR line leaves out the hyperfine field of that order, which would split it.", "The remaining notes are on the crystal's structure and ground state.", "The ground state's moments on plutonium are the spins alone, without the orbital moments that spin–orbit coupling brings. The real moments on plutonium, and their order, may be quite different, and in many such metals they vanish.", "r²SCAN+U can choose the wrong magnetic order, or give one to a crystal that really has none."], "caution": "Some of these results are doubtful; see the notes after them.", "values": {"sites": {"Cs": {"Vzz_1e21_V_per_m2": 13.1, "asymmetry": 0.88, "Vzz_axis": "along a", "isotope": "133Cs", "quadrupole_coupling_size_MHz": 1.09, "highest_NQR_line_MHz": 0.214}, "Pu": {"Vzz_1e21_V_per_m2": null}, "F1": {"Vzz_1e21_V_per_m2": -2.06, "asymmetry": 0.87}, "F2": {"Vzz_1e21_V_per_m2": 2.44, "asymmetry": 0.89}, "F3": {"Vzz_1e21_V_per_m2": 2.62, "asymmetry": 0.78}}}, "structure": {"cell": {"a": 7.95, "b": 8.816, "c": 6.76}, "sites": [["Cs", "4g", 0.2609, 0, 0], ["Pu", "4j", 0, 0.2252, 0.5], ["F", "2c", 0.5, 0, 0.5], ["F", "4k", 0, 0, 0.2928], ["F", "8m", 0.25, 0.25, 0.294]], "relaxed_in": "r²SCAN+U (U = 1 eV on Pu)", "starting_structure": "a calculated one from the Alexandria database"}, "ground_state": {"method": "r²SCAN+U", "program": "dft", "energy_above_hull_meV_per_atom": 62, "magnetic_order": "ferromagnetic", "kind_of_order_is_decided_in_this_method": false}, "notes_on_the_results": {"notes": ["In 10²¹ V/m², Vzz comes out as +15.7 (asymmetry 0.15) at Pu. That isn't given as a value, since the f shell may be partly filled, and this calculation can't be relied on for which of its orbitals are filled.", "At F1, F2 and F3, a coarser mesh of k-points may change the gradient by up to a quarter, or by 0.04 × 10²¹ V/m² where it is small.", "Where the asymmetry is near 1, Vzz's sign and axis say little.", "The remaining notes are on the crystal's structure and ground state.", "The lowest calculated mixture of competing phases rests on the fitted energy of Pu, with which that metal's compounds can be off by 1 eV for each of its atoms. Alloys and other metal-rich compounds of Pu are left out in r²SCAN+U, and one of them might lower the mixture.", "The magnetic order is undecided, since the lowest states are too close to rank with confidence.", "The electrons with a U may settle in several states, and this is the lowest that a search found in this cell.", "The crystal comes out as a metal with its U, which suits insulators: a U favours moments, and an order of charges or orbitals that would open a gap can be missed."]}, "run_times": {"this_property": ["r²SCAN+U single point with electric field gradients, 2 runs (11 atoms, spin-polarised): 70 s (392 k-points) and 1.7 min (768 k-points) on 16 vCPUs (Intel Xeon)."]}}